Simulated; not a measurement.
{"formula": "Cu2WO4", "space_group": "P-1", "property": "phonon spectrum", "method": {"name": "harmonic phonons by finite displacements in r²SCAN", "program": "The DFT code for the forces and phonopy 4.13 for the interpolation, with our own scripts for the force constants and sums", "known_error": "In our tests of r²SCAN on insulators without moments, the highest optical frequency at Γ, without any longitudinal shift, was typically 1.3% from the measured one (91 crystals) and the entropy at 298 K 1.2% (62), with nine in ten within about 6 and 4%, but one soft polar mode was 30% too low."}, "notes": ["The force constants are from frozen waves at 8 distinct wavevectors, on a superlattice that is at least 11 Å across.", "The LO–TO splitting is from Born charges and ε∞ found by perturbation theory with r²SCAN.", "The optical frequencies at Γ are without the shift of the longitudinal modes.", "The sums over the modes are given whether or not the crystal survives to each temperature, and leave out anharmonicity and thermal expansion.", "An instability between the calculated wavevectors could be missed, as could a weak one to a uniform strain.", "The Debye temperature is that of a Debye spectrum with the same mean frequency, and can lie far from the usual one, which rests on the sound waves.", "Wavevectors q are in the reciprocal axes of the conventional cell.", "The values leave out spin–orbit coupling.", "The remaining notes are on the crystal's structure and ground state.", "r²SCAN binds monovalent Cu in oxides too weakly against divalent Cu and the metal, by about 0.1 eV for each Cu atom in our test against measurement. So it makes Cu₂O unstable against CuO and Cu, though the real one is stable.", "r²SCAN puts Cu's and Ag's filled d levels too high, so such a compound's gap is typically 0.8 to 1.5 eV too narrow, and can close."], "caution": "Some of these results are doubtful; see the notes after them.", "structure": {"cell": {"a": 5.861, "b": 7.89, "c": 8.142, "alpha": 110.19, "beta": 95.1, "gamma": 93}, "sites": [["Cu", "1a", 0, 0, 0], ["Cu", "1b", 0, 0, 0.5], ["Cu", "2i", 0.1283, 0.3617, 0.0481], ["Cu", "2i", 0.143, 0.2423, 0.3368], ["Cu", "2i", 0.2193, 0.7041, 0.4013], ["W", "2i", 0.3475, 0.638, 0.7747], ["W", "2i", 0.4913, 0.072, 0.8201], ["O", "2i", 0.1341, 0.6645, 0.6025], ["O", "2i", 0.1389, 0.5415, 0.8754], ["O", "2i", 0.2493, 0.0652, 0.6696], ["O", "2i", 0.2801, 0.8215, 0.2472], ["O", "2i", 0.2921, 0.9226, 0.9488], ["O", "2i", 0.4196, 0.2871, 0.0086], ["O", "2i", 0.4342, 0.1735, 0.2867], ["O", "2i", 0.489, 0.4536, 0.658]], "relaxed_in": "r²SCAN", "starting_structure": "a calculated one from the Materials Project"}, "values": {"has_imaginary_modes": false, "highest_frequency_cm-1": 932, "optical_frequencies_at_gamma_cm-1": [51, 57, 68, 70, 73, 79, 82, 84, 85, 86, 90, 92, 98, 99, 100, 104, 104, 107, 114, 115, 120, 125, 138, 141, 153, 157, 174, 185, 192, 192, 199, 206, 211, 216, 219, 223, 233, 248, 258, 262, 271, 273, 283, 291, 315, 318, 331, 344, 363, 370, 370, 376, 383, 411, 416, 423, 445, 461, 465, 502, 511, 548, 553, 556, 564, 580, 605, 652, 676, 698, 709, 717, 739, 792, 828, 855, 871, 905, 911, 918, 928], "highest_longitudinal_frequency_at_gamma_cm-1": 932, "frequencies_at_zone_boundary_cm-1": {"q = (0, 1/2, 0)": [29, 35, 43, 53, 54, 59, 71, 73, 76, 82, 84, 87, 89, 91, 95, 95, 98, 99, 103, 103, 106, 108, 116, 121, 124, 137, 141, 156, 158, 172, 184, 185, 188, 205, 205, 210, 213, 216, 237, 239, 244, 253, 265, 265, 280, 285, 288, 317, 331, 333, 352, 354, 368, 376, 381, 396, 414, 416, 426, 440, 462, 468, 500, 520, 550, 552, 561, 564, 599, 605, 648, 683, 702, 708, 732, 732, 796, 827, 855, 876, 909, 920, 920, 924], "q = (1/2, 1/2, 1/2)": [29, 52, 62, 65, 68, 70, 74, 78, 80, 80, 85, 86, 89, 92, 98, 99, 101, 106, 106, 107, 109, 120, 121, 124, 127, 139, 145, 152, 155, 158, 178, 183, 191, 194, 201, 211, 214, 225, 230, 238, 251, 259, 259, 270, 274, 280, 285, 323, 330, 330, 344, 354, 358, 371, 377, 381, 395, 419, 429, 445, 459, 469, 496, 503, 555, 558, 563, 576, 579, 620, 651, 675, 697, 710, 722, 728, 798, 836, 875, 893, 909, 910, 916, 918], "q = (0, 1/2, 1/2)": [32, 47, 48, 50, 62, 62, 63, 78, 79, 80, 83, 86, 88, 91, 92, 93, 94, 98, 101, 106, 107, 108, 117, 119, 121, 129, 149, 152, 168, 178, 181, 187, 188, 203, 208, 210, 217, 222, 236, 237, 245, 248, 255, 272, 273, 283, 288, 312, 324, 334, 350, 353, 371, 380, 384, 392, 413, 417, 425, 436, 464, 473, 501, 514, 546, 558, 561, 572, 585, 606, 651, 683, 705, 711, 719, 744, 804, 821, 858, 872, 907, 916, 922, 925], "q = (0, 0, 1/2)": [32, 33, 39, 53, 60, 64, 70, 74, 77, 82, 83, 87, 88, 90, 90, 95, 97, 100, 102, 104, 105, 108, 117, 120, 121, 132, 145, 150, 172, 173, 181, 188, 193, 202, 208, 215, 217, 222, 228, 229, 248, 251, 258, 268, 276, 282, 293, 314, 324, 339, 349, 358, 371, 379, 384, 387, 411, 414, 420, 446, 461, 475, 501, 511, 545, 553, 564, 568, 603, 607, 651, 676, 707, 713, 722, 739, 804, 824, 856, 872, 907, 909, 925, 929], "q = (1/2, 0, 0)": [40, 42, 48, 56, 59, 65, 75, 79, 80, 84, 86, 86, 90, 91, 96, 98, 99, 101, 105, 107, 112, 118, 118, 127, 132, 134, 150, 151, 158, 165, 175, 185, 188, 189, 208, 215, 234, 235, 236, 236, 244, 245, 253, 270, 275, 279, 284, 318, 325, 328, 343, 358, 360, 363, 378, 387, 392, 424, 429, 435, 453, 472, 501, 503, 549, 558, 572, 573, 578, 620, 643, 677, 699, 707, 726, 728, 804, 828, 870, 892, 904, 910, 923, 927], "q = (1/2, 0, 1/2)": [40, 54, 54, 65, 66, 70, 73, 77, 78, 84, 86, 87, 89, 91, 98, 99, 100, 100, 104, 108, 108, 115, 123, 124, 127, 136, 143, 150, 152, 159, 173, 182, 187, 189, 205, 215, 227, 229, 238, 242, 252, 255, 260, 267, 273, 277, 285, 317, 325, 334, 343, 357, 363, 370, 379, 382, 390, 426, 434, 434, 454, 469, 497, 504, 556, 556, 569, 574, 578, 622, 643, 676, 700, 713, 721, 727, 796, 836, 877, 887, 910, 912, 918, 921], "q = (1/2, 1/2, 0)": [44, 45, 51, 60, 63, 70, 74, 76, 78, 79, 85, 86, 88, 91, 94, 98, 99, 105, 105, 109, 112, 120, 122, 124, 130, 133, 150, 151, 159, 168, 179, 184, 190, 193, 203, 213, 222, 224, 232, 241, 244, 246, 260, 265, 274, 282, 288, 318, 327, 329, 346, 357, 369, 371, 381, 383, 386, 415, 427, 441, 456, 473, 496, 501, 556, 556, 560, 578, 584, 621, 650, 673, 695, 715, 718, 730, 806, 828, 875, 893, 905, 916, 916, 919]}, "dispersion_cm-1": {"(ζ, 0, 0)": {"ζ = 0": [0, 0, 0, 51, 58, 68, 70, 73, 79, 82, 84, 85, 87, 91, 92, 98, 99, 100, 104, 105, 107, 114, 115, 120, 125, 138, 142, 153, 157, 174, 186, 192, 192, 199, 206, 211, 216, 219, 223, 233, 250, 257, 262, 271, 273, 285, 291, 317, 323, 332, 344, 363, 370, 370, 376, 384, 415, 416, 423, 445, 461, 465, 502, 522, 548, 556, 558, 574, 584, 605, 652, 676, 700, 709, 717, 739, 804, 827, 855, 886, 905, 917, 927, 928], "ζ = 1/4*": [22, 24, 49, 56, 59, 66, 76, 77, 80, 82, 85, 86, 88, 91, 93, 97, 98, 100, 105, 107, 107, 112, 118, 122, 127, 140, 142, 152, 152, 176, 181, 183, 191, 197, 208, 213, 216, 228, 232, 238, 252, 254, 258, 268, 274, 281, 288, 317, 323, 332, 345, 359, 364, 368, 376, 386, 402, 423, 426, 438, 459, 468, 502, 512, 546, 564, 565, 572, 579, 614, 647, 677, 699, 708, 720, 735, 805, 828, 862, 889, 905, 914, 924, 928], "ζ = 1/2": [40, 42, 48, 56, 59, 65, 75, 79, 80, 84, 86, 86, 90, 91, 96, 98, 99, 101, 105, 107, 112, 118, 118, 127, 132, 134, 150, 151, 158, 165, 175, 185, 188, 189, 208, 215, 234, 235, 236, 236, 244, 245, 253, 270, 275, 279, 284, 318, 325, 328, 343, 358, 360, 363, 378, 387, 392, 424, 429, 435, 453, 472, 501, 503, 549, 558, 572, 573, 578, 620, 643, 677, 699, 707, 726, 728, 804, 828, 870, 892, 904, 910, 923, 927]}, "(0, ζ, 0)": {"ζ = 0": [0, 0, 0, 51, 57, 68, 71, 73, 79, 82, 84, 85, 88, 92, 94, 98, 99, 100, 104, 105, 108, 114, 115, 121, 125, 138, 141, 153, 158, 174, 186, 192, 193, 199, 207, 211, 216, 219, 223, 233, 250, 257, 262, 271, 273, 283, 291, 317, 329, 332, 344, 363, 370, 376, 383, 389, 416, 417, 423, 445, 461, 467, 502, 520, 548, 554, 556, 564, 599, 605, 652, 679, 705, 709, 725, 739, 795, 827, 855, 877, 905, 913, 924, 928], "ζ = 1/4*": [19, 20, 32, 50, 60, 63, 69, 74, 75, 83, 86, 86, 89, 90, 94, 97, 99, 100, 103, 105, 106, 111, 115, 120, 125, 137, 141, 155, 157, 173, 183, 189, 192, 202, 207, 210, 213, 218, 230, 237, 245, 258, 261, 269, 277, 284, 290, 318, 327, 331, 350, 359, 370, 375, 383, 392, 416, 416, 424, 442, 461, 467, 501, 520, 549, 553, 558, 565, 599, 605, 650, 681, 703, 709, 727, 737, 795, 827, 855, 876, 907, 915, 924, 926], "ζ = 1/2": [29, 35, 43, 53, 54, 59, 71, 73, 76, 82, 84, 87, 89, 91, 95, 95, 98, 99, 103, 103, 106, 108, 116, 121, 124, 137, 141, 156, 158, 172, 184, 185, 188, 205, 205, 210, 213, 216, 237, 239, 244, 253, 265, 265, 280, 285, 288, 317, 331, 333, 352, 354, 368, 376, 381, 396, 414, 416, 426, 440, 462, 468, 500, 520, 550, 552, 561, 564, 599, 605, 648, 683, 702, 708, 732, 732, 796, 827, 855, 876, 909, 920, 920, 924]}, "(0, 0, ζ)": {"ζ = 0": [0, 0, 0, 51, 57, 68, 70, 73, 82, 82, 84, 85, 87, 91, 92, 98, 100, 100, 104, 105, 107, 114, 115, 119, 125, 138, 141, 153, 157, 174, 185, 192, 192, 199, 208, 211, 216, 221, 223, 233, 248, 257, 263, 271, 273, 283, 291, 317, 328, 339, 344, 363, 370, 374, 376, 383, 412, 416, 423, 445, 461, 474, 502, 511, 548, 556, 558, 568, 605, 608, 652, 678, 705, 709, 725, 739, 800, 827, 855, 872, 905, 911, 925, 928], "ζ = 1/4*": [18, 22, 37, 47, 58, 66, 71, 75, 78, 81, 84, 85, 89, 90, 93, 95, 98, 99, 103, 105, 107, 109, 115, 117, 121, 136, 149, 154, 158, 173, 182, 191, 193, 202, 208, 214, 215, 219, 228, 232, 246, 255, 264, 267, 277, 280, 293, 318, 323, 340, 346, 361, 371, 376, 380, 386, 412, 415, 422, 446, 461, 474, 502, 511, 546, 554, 561, 568, 604, 608, 652, 677, 706, 711, 724, 739, 802, 826, 855, 872, 906, 910, 925, 928], "ζ = 1/2": [32, 33, 39, 53, 60, 64, 70, 74, 77, 82, 83, 87, 88, 90, 90, 95, 97, 100, 102, 104, 105, 108, 117, 120, 121, 132, 145, 150, 172, 173, 181, 188, 193, 202, 208, 215, 217, 222, 228, 229, 248, 251, 258, 268, 276, 282, 293, 314, 324, 339, 349, 358, 371, 379, 384, 387, 411, 414, 420, 446, 461, 475, 501, 511, 545, 553, 564, 568, 603, 607, 651, 676, 707, 713, 722, 739, 804, 824, 856, 872, 907, 909, 925, 929]}}, "density_of_states": {"bin_width_cm-1": 50, "percent_of_modes": [3, 17, 12, 8, 9, 7, 4, 7, 4, 3, 3, 5, 2, 2, 4, 1, 2, 2, 5]}, "mean_frequency_cm-1": 338, "mean_frequency_by_element_cm-1": {"Cu": 151, "W": 185, "O": 469}, "debye_temperature_of_the_mean_frequency_K": 647, "widest_gap_cm-1": 45, "branch_groups": [{"branches": 47, "range_cm-1": [0, 294], "kinetic_energy_percent": {"Cu": 46, "O": 32, "W": 22}}, {"branches": 15, "range_cm-1": [311, 479], "kinetic_energy_percent": {"O": 82, "Cu": 12}}, {"branches": 2, "range_cm-1": [496, 536], "kinetic_energy_percent": {"O": 95}}, {"branches": 6, "range_cm-1": [543, 622], "kinetic_energy_percent": {"O": 91}}, {"branches": 1, "range_cm-1": [643, 652], "kinetic_energy_percent": {"O": 93}}, {"branches": 1, "range_cm-1": [673, 683], "kinetic_energy_percent": {"O": 93}}, {"branches": 4, "range_cm-1": [695, 747], "kinetic_energy_percent": {"O": 94}}, {"branches": 1, "range_cm-1": [792, 813], "kinetic_energy_percent": {"O": 93}}, {"branches": 1, "range_cm-1": [821, 836], "kinetic_energy_percent": {"O": 93}}, {"branches": 2, "range_cm-1": [855, 895], "kinetic_energy_percent": {"O": 93}}, {"branches": 4, "range_cm-1": [903, 932], "kinetic_energy_percent": {"O": 95}}], "zero_point_energy_meV_per_atom": 62.8, "vibrational_free_energy_meV_per_atom": {"50 K": 62, "100 K": 59, "200 K": 46, "298 K": 24, "600 K": -79, "1000 K": -270}, "vibrational_entropy_J_per_K_mol_atoms": {"50 K": 3.0, "100 K": 8.4, "200 K": 17.5, "298 K": 24.6, "600 K": 39.6, "1000 K": 51.7}, "isochoric_heat_capacity_J_per_K_mol_atoms": {"50 K": 5.3, "100 K": 10.3, "200 K": 16.2, "298 K": 19.4, "600 K": 23.1, "1000 K": 24.2}, "isochoric_specific_heat_at_298_K_J_per_g_K": 0.361, "mean_on_site_force_constant_N_per_m": {"Cu": 142, "W": 726, "O": 264}, "rms_displacement_along_one_axis_at_298_K_Å": null, "rms_displacement_along_one_axis_at_0_K_Å": null, "rms_displacement_by_axis_at_298_K_Å": null}, "ground_state": {"method": "r²SCAN", "program": "dft", "energy_above_hull_meV_per_atom": 54, "magnetic_order": "none"}, "notes_on_the_results": {"notes": ["No mode is imaginary at the wavevectors that were calculated. Between them the interpolation dips to 4i cm⁻¹ in a few modes, which is probably its own error.", "The zone's boundary is listed only where a wave doubles the cell. The softest mode there has 49% of its kinetic energy on W, 34% on Cu and 17% on O.", "The displacements are unsettled and may be far off, and the sums at 50 to 200 K are less sure than the rest, since they rest on the longest waves, which the interpolation makes too soft.", "The dispersion's lines are in the reciprocal axes of the conventional cell, and run from Γ up to the wave that doubles the primitive cell. A point with * is interpolated, which is least sure for the lowest branches, and can make a real mode imaginary. At ζ = 0 the longitudinal modes have their shift for that direction. Here the interpolation may well make the lowest modes too soft.", "The remaining notes are on the crystal's structure and ground state.", "Learned potentials relaxed some other structures of this formula and put them higher, and DFT didn't calculate them, so one may still be lower."]}, "run_times": {"this_property": ["r²SCAN single point, 397 runs: from 25 s (28 atoms, 96 k-points) to 2.1 min (56 atoms, 48 k-points) on 16 vCPUs, summing to 5.9 h.", "r²SCAN DFPT permittivity and Born charges with their ground state (28 atoms, 72 k-points, further k-points of its own for the field's response): 86 s on 16 vCPUs (AMD EPYC).", "phonopy, phonon spectrum and thermal properties from given force constants (28 atoms): 62 s on 4 vCPUs (Intel Xeon).", "phonopy, phonon density of states from given force constants (28 atoms): 15 s on 4 vCPUs (Intel Xeon).", "phonopy, phonon dispersion from given force constants (28 atoms): 2 s on 4 vCPUs (AMD EPYC).", "Together these used 94 vCPU-hours."]}}